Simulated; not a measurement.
{"formula": "LiBaF3", "space_group": "Pm-3m", "property": "relaxed structure and ground state", "method": {"name": "r²SCAN+rVV10", "program": "dft", "in_general": "The crystal is relaxed with density functional theory in a plane-wave PAW code, using r²SCAN+rVV10, with spin. That is r²SCAN, a meta-GGA functional, with the nonlocal rVV10 term for dispersion forces. DFT starts from a learned potential's guess (PET-MAD or PET-OMat) where that lies near the starting structure, and from the starting structure too where the guess goes far. A few collinear magnetic orders are tried wherever a moment survives, and the relaxation keeps the starting symmetry unless such an order lowers it. All this is at 0 K, for perfectly ordered crystals, without zero-point energy, spin–orbit coupling or a Hubbard U."}, "structure": {"cell": {"a": 3.96}, "sites": [["Li", "1a", 0, 0, 0], ["Ba", "1b", 0.5, 0.5, 0.5], ["F", "3d", 0.5, 0, 0]], "relaxed_in": "r²SCAN+rVV10", "starting_structure": "a calculated one from the Materials Project", "before_relaxation": {"space_group": "Pm-3m", "cell": {"a": 3.989}, "sites": [["Li", "1a", 0, 0, 0], ["Ba", "1b", 0.5, 0.5, 0.5], ["F", "3d", 0.5, 0, 0]]}}, "values": {"volume_Å3_per_atom": 12.42, "density_g_per_cm3": 5.38, "formation_energy_eV_per_atom": -3.852, "cohesive_energy_eV_per_atom": 5.15, "band_gap_eV": 7.37, "least_direct_gap_eV": 7.37, "magnetic_order": "none"}, "notes_on_the_results": {"notes": ["Relaxed LiBaF₃: space group Pm-3m, 5 atoms in the primitive cell, 12.42 Å³ per atom, 5.38 g/cm³", "Neighbours: Li has 6 F at 1.98 Å [LiF₆ octahedron]. Ba has 12 F at 2.80 Å [BaF₁₂ cuboctahedron]. F has 2 Li at 1.98 Å (180° apart) and 4 Ba at 2.80 Å. The shortest Li–Ba distance is 3.43 Å, Li–Li 3.96 Å and Ba–Ba 3.96 Å.", "Formation energy: −3.852 eV per atom, from bcc Li (space group Im-3m), bcc Ba (space group Im-3m) and F₂ molecules.", "Magnetism: no moments survive from a start with parallel spins.", "Band gap (r²SCAN+rVV10): 7.37 eV, direct, at Γ."]}, "run_times": {"this_calculation": ["r²SCAN+rVV10 single point, 2 runs (5 atoms): 3 s (128 k-points, spin-polarised) and 3 s (686 k-points) on 4 vCPUs (AMD EPYC).", "r²SCAN+rVV10 relaxation (5 atoms, 128 k-points, 4 steps): 3 s on 4 vCPUs (AMD EPYC).", "r²SCAN+rVV10 single point with band energies, 2 runs (5 atoms, 128 k-points): 2 s (bands at 2 k-points) and 3 s (bands at 44 k-points) on 4 vCPUs (AMD EPYC).", "Together these used 56 vCPU-seconds."]}}